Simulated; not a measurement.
{"material": "amorphous SiO₂/largely crystalline HfO₂ with an oxide layer of 75% Sc and 25% Ag", "family": "dipole layers between amorphous silica and largely crystalline hafnia", "design": {"dopant": "Sc", "codopant": "Ag", "share": 25}, "added_cations_1e14_per_cm2": {"Ag": 1.81, "Sc": 5.44}, "method": "Learned potentials made this structure. NEP89 quenched the two films, and PET-MAD relaxed them, and then, with every mass set to 25 u, melted the middle of the stack at 5000 K, held it at 3200 K for 4.5 ps, cooled it to 1400 K in 9 ps and then to 100 K, and relaxed it. r²SCAN at 500 eV (PAW, Γ point, dipole correction) then relaxed it for up to 12 steps, towards 0.12 eV/Å. Atoms tagged 0 stayed where the potentials put them, and those tagged 2 moved as one body. The undoped stacks' and crystalline oxides' values were calculated beforehand in the DFT code, with the same PAW files. A threshold shift is the vacuum step of a blank, which is the same stack with a layer of HfO₂, less this stack's.", "check_against_measurements": "This method missed its check: for six elements, differences between mean shifts were 0.32 V off, where 0.25 was allowed and predicting no change gives 0.44. That supports a large change's direction, and not its size. The other quantities are unchecked. No measured shift was compared for Ag. Measured with Sc alone, in other stacks: −0.05 V for a whole film of its oxide, with fixed charge taken out (Adachi et al., ECS Transactions 11(4), 157, 2007).", "limits": "There is no silicon channel, gate metal or fixed charge, and the layer was put at the interface by hand. The potentials have no explicit long-range electrostatics. PET-MAD's energies favour large dipoles more than r²SCAN's do, so it probably exaggerates differences between layers. The slab's free faces can set its gap. The melt's height is fixed by an assumed volume for each oxide, which the added thickness mostly repeats.", "note": "This is one small glass. Its step scatters from glass to glass by 0.6 to 1.2 V, depending on the layer, so only the mean of many is a prediction. A state's shares are as the DFT code divides it among the atoms, and another division would give other shares.", "zero_of_the_shifts": "The blank only adds HfO₂ to HfO₂, which should shift nothing, yet its vacuum step lies 0.26 ± 0.05 V from that of the stack with no layer, for an unknown cause. So the zero of these shifts is unsure by about that much, and those from the blank were mostly more negative than the measured ones.", "threshold_shift_of_all_cells_V": {"mean": -0.388, "standard_error": 0.074, "cells": 125, "mean_from_the_stack_with_no_layer": -0.122}, "r2SCAN": {"vacuum_step_hafnia_less_silica_eV": -1.373, "slab_gap_eV": 3.255, "highest_filled_state_shares": {"O": 0.45, "Si": 0.01, "Hf": 0.02, "Sc": 0.02, "Ag": 0.51}, "lowest_empty_state_shares": {"O": 0.45, "Si": 0.01, "Hf": 0.47, "Sc": 0.03, "Ag": 0.04}, "threshold_shift_V": -0.317, "largest_force_left_eV_per_angstrom": 0.109, "dopants": {"Ag": {"effective_coordination_number": 3.87, "oxygen_bond_angstrom": 2.405, "share_of_its_oxygens_on_Si": 0.67, "share_of_its_oxygens_on_Hf": 0.44}, "Sc": {"effective_coordination_number": 4.6, "oxygen_bond_angstrom": 2.035, "share_of_its_oxygens_on_Si": 0.23, "share_of_its_oxygens_on_Hf": 0.77}}, "Si_O_Si_bridges": 43, "oxygens_on_one_Si": 10, "O_O_bonds": 0}, "structure_from_the_learned_potentials": {"cell_angstrom": [10.5, 10.5, 29.0], "elements": "O O O O O O O O O Si O O Si Si O Si Si Si O O O O O O O Si O O O O O Si O O O O O O O O O O Si Si Si O Si O O O Si O O O Si Si O O Si Si Si O Si O Si Si O O Si O Si Si O Hf O O O O O O O Hf Hf O O O Hf Hf O Hf O O O Hf Hf O Hf O O O Hf O O O O O O Hf O O O O Hf O O Hf O Hf Hf O O O O Hf O Hf O O O O O Hf O Hf Hf O Hf Hf O Hf O Hf O O Sc O Ag O O O Sc Sc Sc Sc Sc O O O Ag O O O", "tags": "100100010010101110101101110110001101111000110010000000101110111110110000222121121221112121122211111112121211212221111122122112111222221221222122111111111111111111", "positions_angstrom": [[4.126, 0.635, 9.896], [7.977, 2.748, 7.092], [0.426, 9.484, 7.674], [0.762, 2.499, 13.213], [2.584, 2.646, 5.964], [4.185, 0.449, 6.426], [9.515, 9.741, 5.488], [1.651, 5.604, 10.175], [2.039, 4.202, 7.991], [7.746, 1.691, 8.287], [0.189, 10.094, 12.4], [6.371, 1.012, 7.831], [2.526, 0.922, 9.707], [0.568, 9.525, 6.048], [7.176, 4.456, 12.229], [5.337, 5.141, 9.908], [1.869, 6.322, 11.663], [9.56, 9.828, 8.462], [6.546, 10.36, 10.442], [1.297, 8.131, 5.55], [8.447, 6.066, 10.416], [1.973, 2.178, 10.484], [8.597, 4.931, 5.85], [8.474, 8.73, 12.542], [7.51, 2.242, 9.781], [2.891, 10.173, 14.449], [0.085, 3.268, 6.462], [9.566, 3.982, 11.433], [5.754, 6.442, 10.829], [8.351, 9.051, 7.706], [9.152, 0.88, 8.292], [5.559, 10.349, 7.084], [1.874, 10.03, 10.337], [1.403, 5.136, 12.654], [2.138, 6.81, 7.726], [2.707, 9.682, 12.883], [9.571, 9.398, 10.04], [6.252, 1.928, 12.08], [4.07, 9.207, 15.042], [9.245, 4.48, 8.434], [2.243, 1.184, 8.117], [7.773, 6.522, 7.802], [8.593, 5.198, 11.814], [4.426, 7.608, 14.867], [9.147, 3.828, 6.926], [1.614, 5.299, 5.668], [5.852, 3.533, 12.241], [8.038, 7.598, 5.465], [1.598, 0.23, 5.715], [6.657, 4.666, 9.061], [1.607, 3.85, 6.472], [4.051, 5.562, 8.984], [10.165, 6.702, 6.83], [6.602, 9.758, 5.944], [7.224, 1.235, 10.999], [1.216, 6.734, 6.391], [0.487, 5.452, 15.836], [3.432, 6.556, 11.854], [5.106, 9.854, 9.868], [2.69, 1.112, 6.547], [4.816, 7.342, 11.786], [1.203, 7.801, 11.687], [9.246, 9.746, 11.611], [4.66, 8.755, 10.985], [1.562, 9.394, 11.791], [8.066, 5.465, 8.982], [4.944, 3.945, 10.941], [8.605, 0.747, 11.651], [8.619, 6.443, 6.429], [5.19, 9.317, 8.315], [2.451, 5.576, 8.739], [8.099, 9.102, 6.095], [5.664, 3.989, 21.718], [4.195, 7.49, 23.105], [2.899, 2.243, 23.48], [7.956, 5.934, 15.424], [5.341, 9.239, 23.531], [9.544, 2.16, 19.333], [1.404, 10.074, 15.155], [8.194, 3.991, 21.528], [5.116, 3.66, 13.635], [6.781, 5.739, 22.009], [1.53, 2.242, 22.005], [1.848, 2.329, 19.861], [6.672, 5.342, 19.509], [3.415, 1.176, 14.494], [1.531, 9.241, 22.003], [0.251, 2.577, 17.737], [0.092, 2.239, 23.532], [2.537, 0.498, 19.343], [9.018, 6.164, 13.012], [2.9, 9.244, 23.478], [2.898, 5.746, 23.479], [4.194, 0.489, 23.108], [8.323, 4.104, 19.385], [4.279, 0.319, 18.568], [2.885, 4.098, 19.352], [5.808, 1.922, 16.25], [9.375, 5.796, 19.184], [8.457, 1.664, 14.392], [10.353, 1.133, 14.417], [2.944, 7.491, 21.521], [9.002, 3.847, 17.474], [5.339, 5.739, 23.531], [1.21, 0.65, 17.832], [8.149, 5.742, 23.484], [6.953, 2.222, 19.796], [2.322, 5.87, 16.49], [0.414, 3.992, 21.719], [7.313, 9.264, 19.977], [0.415, 7.492, 21.718], [0.093, 9.241, 23.531], [9.445, 7.491, 23.111], [7.642, 7.246, 17.813], [9.695, 9.33, 18.695], [2.82, 7.464, 19.308], [0.394, 2.53, 15.728], [8.452, 0.363, 19.414], [4.193, 3.989, 23.109], [8.195, 0.491, 21.526], [1.873, 9.199, 19.878], [8.151, 2.243, 23.486], [8.196, 7.49, 21.526], [8.431, 7.603, 14.384], [1.885, 5.81, 19.972], [6.782, 2.241, 22.011], [2.859, 4.14, 15.472], [7.359, 0.52, 17.802], [3.662, 5.738, 18.12], [2.944, 0.492, 21.522], [5.666, 0.491, 21.718], [9.447, 0.49, 23.109], [0.416, 0.491, 21.714], [1.53, 5.743, 22.005], [0.327, 9.312, 16.919], [5.341, 2.24, 23.535], [6.782, 9.241, 22.008], [5.659, 1.664, 18.242], [5.668, 7.49, 21.717], [9.444, 3.99, 23.112], [8.15, 9.244, 23.483], [5.765, 6.638, 18.039], [2.942, 3.991, 21.524], [0.092, 5.741, 23.533], [7.553, 0.482, 15.778], [7.273, 9.208, 14.95], [6.104, 10.078, 13.257], [4.426, 3.16, 18.616], [4.726, 7.904, 19.054], [5.234, 7.53, 13.371], [9.23, 5.916, 16.895], [0.891, 3.467, 11.457], [8.607, 7.713, 19.454], [1.125, 4.064, 14.487], [4.319, 2.763, 15.136], [5.263, 7.025, 16.113], [2.999, 6.849, 14.891], [9.792, 7.908, 15.86], [8.016, 3.83, 14.733], [1.738, 7.696, 17.528], [1.526, 4.066, 17.894], [9.57, 0.17, 16.143]]}, "structure_after_r2SCAN": {"cell_angstrom": [10.5, 10.5, 29.0], "elements": "O O O O O O O O O Si O O Si Si O Si Si Si O O O O O O O Si O O O O O Si O O O O O O O O O O Si Si Si O Si O O O Si O O O Si Si O O Si Si Si O Si O Si Si O O Si O Si Si O Hf O O O O O O O Hf Hf O O O Hf Hf O Hf O O O Hf Hf O Hf O O O Hf O O O O O O Hf O O O O Hf O O Hf O Hf Hf O O O O Hf O Hf O O O O O Hf O Hf Hf O Hf Hf O Hf O Hf O O Sc O Ag O O O Sc Sc Sc Sc Sc O O O Ag O O O", "tags": "100100010010101110101101110110001101111000110010000000101110111110110000222121121221112121122211111112121211212221111122122112111222221221222122111111111111111111", "positions_angstrom": [[4.144, 0.688, 9.875], [7.977, 2.748, 7.092], [0.426, 9.484, 7.674], [0.826, 2.582, 13.101], [2.584, 2.646, 5.964], [4.185, 0.449, 6.426], [9.515, 9.741, 5.488], [1.646, 5.641, 10.16], [2.039, 4.202, 7.991], [7.746, 1.691, 8.287], [0.209, 10.14, 12.367], [6.371, 1.012, 7.831], [2.547, 0.977, 9.696], [0.568, 9.525, 6.048], [7.201, 4.52, 12.154], [5.342, 5.158, 9.892], [1.895, 6.388, 11.634], [9.56, 9.828, 8.462], [6.533, 10.389, 10.459], [1.297, 8.131, 5.55], [8.471, 6.112, 10.385], [2.03, 2.255, 10.455], [8.597, 4.931, 5.85], [8.5, 8.74, 12.488], [7.511, 2.261, 9.769], [2.98, 10.303, 14.32], [0.085, 3.268, 6.462], [9.582, 4.02, 11.384], [5.78, 6.485, 10.756], [8.351, 9.051, 7.706], [9.152, 0.88, 8.292], [5.559, 10.349, 7.084], [1.859, 10.098, 10.285], [1.396, 5.224, 12.615], [2.138, 6.81, 7.726], [2.768, 9.791, 12.774], [9.589, 9.397, 10.028], [6.282, 1.988, 12.074], [4.168, 9.348, 14.912], [9.245, 4.48, 8.434], [2.243, 1.184, 8.117], [7.773, 6.522, 7.802], [8.627, 5.243, 11.778], [4.504, 7.746, 14.719], [9.147, 3.828, 6.926], [1.614, 5.299, 5.668], [5.891, 3.595, 12.214], [8.038, 7.598, 5.465], [1.598, 0.23, 5.715], [6.657, 4.666, 9.061], [1.607, 3.85, 6.472], [4.051, 5.562, 8.984], [10.165, 6.702, 6.83], [6.602, 9.758, 5.944], [7.231, 1.267, 10.994], [1.216, 6.734, 6.391], [0.593, 5.583, 15.715], [3.465, 6.569, 11.802], [5.102, 9.895, 9.847], [2.69, 1.112, 6.547], [4.831, 7.382, 11.694], [1.25, 7.871, 11.642], [9.264, 9.771, 11.583], [4.607, 8.776, 10.9], [1.587, 9.463, 11.739], [8.066, 5.465, 8.982], [4.944, 3.981, 10.939], [8.618, 0.766, 11.622], [8.619, 6.443, 6.429], [5.19, 9.317, 8.315], [2.451, 5.576, 8.739], [8.099, 9.102, 6.095], [5.886, 4.164, 21.524], [4.416, 7.664, 22.911], [3.12, 2.417, 23.286], [7.981, 6.0, 15.384], [5.563, 9.414, 23.336], [9.73, 2.3, 19.195], [1.507, 10.177, 15.028], [8.416, 4.165, 21.334], [5.193, 3.783, 13.615], [7.002, 5.914, 21.814], [1.752, 2.417, 21.811], [2.041, 2.5, 19.659], [6.848, 5.507, 19.319], [3.483, 1.31, 14.366], [1.753, 9.416, 21.809], [0.431, 2.724, 17.608], [0.314, 2.414, 23.338], [2.692, 0.658, 19.144], [9.048, 6.197, 12.983], [3.121, 9.419, 23.284], [3.12, 5.92, 23.285], [4.416, 0.664, 22.914], [8.471, 4.234, 19.21], [4.438, 0.489, 18.393], [3.081, 4.267, 19.154], [5.934, 2.023, 16.08], [9.517, 5.95, 18.969], [8.537, 1.789, 14.26], [10.416, 1.222, 14.276], [3.166, 7.666, 21.326], [9.169, 3.956, 17.324], [5.561, 5.913, 23.336], [1.343, 0.786, 17.654], [8.37, 5.917, 23.29], [7.122, 2.419, 19.616], [2.437, 6.006, 16.324], [0.636, 4.166, 21.524], [7.489, 9.443, 19.79], [0.637, 7.666, 21.523], [0.314, 9.416, 23.336], [9.667, 7.665, 22.916], [7.774, 7.452, 17.636], [9.859, 9.486, 18.531], [3.003, 7.633, 19.106], [0.486, 2.593, 15.616], [8.642, 0.517, 19.229], [4.415, 4.163, 22.914], [8.416, 0.666, 21.332], [2.067, 9.363, 19.691], [8.372, 2.418, 23.291], [8.418, 7.664, 21.332], [8.43, 7.672, 14.324], [2.085, 5.976, 19.778], [7.003, 2.416, 21.816], [2.923, 4.273, 15.317], [7.525, 0.709, 17.643], [3.814, 5.907, 17.921], [3.166, 0.666, 21.328], [5.888, 0.666, 21.524], [9.669, 0.664, 22.915], [0.637, 0.666, 21.52], [1.751, 5.917, 21.81], [0.443, 9.42, 16.735], [5.563, 2.415, 23.341], [7.004, 9.415, 21.814], [5.818, 1.823, 18.069], [5.89, 7.665, 21.523], [9.666, 4.165, 22.918], [8.372, 9.418, 23.289], [5.928, 6.778, 17.833], [3.163, 4.166, 21.33], [0.313, 5.916, 23.339], [7.63, 0.588, 15.626], [7.306, 9.303, 14.842], [6.09, 10.161, 13.177], [4.615, 3.368, 18.333], [4.913, 8.05, 18.854], [5.312, 7.627, 13.244], [9.367, 6.034, 16.773], [0.925, 3.564, 11.371], [8.758, 7.882, 19.269], [1.157, 4.145, 14.402], [4.376, 2.876, 15.082], [5.378, 7.162, 15.925], [3.075, 7.003, 14.727], [9.865, 7.993, 15.715], [8.084, 3.912, 14.686], [1.863, 7.845, 17.358], [1.697, 4.224, 17.729], [9.642, 0.218, 15.95]]}, "run_times": ["melt and quench of 2 cells with the learned potential PET-MAD, 64 runs (162 atoms): 1,986 to 4,595 s each on 4 vCPUs (AMD EPYC, Intel Xeon).", "r²SCAN relaxation, 125 runs (162 atoms): 136 to 668 s each on 16 vCPUs (AMD EPYC, Intel Xeon).", "HSE06 single point, 4 runs (162 atoms): 524 to 683 s each on 16 vCPUs (AMD EPYC)."]}